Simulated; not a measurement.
{"property": "energy of a planar fault", "host": "InN", "host_structure": "wurtzite", "fault": "inversion domain boundary of the type IDB* on (1 0 -1 0)", "condition": "+2% of biaxial strain", "series": ["The inversion domain boundary of the type IDB* on (1 0 -1 0) in wurtzite InN, by biaxial strain"], "definition": "The energy is the excess over the perfect crystal, for each unit of the fault's area. The two elements change places across the boundary, and one side is shifted by c/2, so that as built no like atoms bond. The strain lies in the fault's plane, and the crystal is free along the normal.", "method": "r²SCAN, with plane waves and PAW, in a periodic cell of 80 atoms with no vacuum, and two boundaries in its 60 Å. Its structure was searched for in the unstrained neutral crystal. The learned potential PET-MAD relaxed 4 shaken starts, and 4 in cells doubled in the plane. r²SCAN relaxed the ideal structure, the potential's lowest and a shake of the best, with the atoms and the cell's third vector free. No atom was added or removed. The best was then shaken and relaxed again with the biaxial strain, so a quite different form that this favours would be missed. The plane waves faded out smoothly about a cutoff of 510 eV, with Gaussian smearing of 0.01 eV, and energies are taken to zero width. It was relaxed on 8×5×1 k-points, and its energy is on 13×8×1. The DFT code's search for lower electronic states ran on each final structure, and included magnetic ones. HSE06, PBEsol and LDA repeated it as single points on r²SCAN's structures, at 480, 480 and 480 eV. The structures were scaled by 0.998 for PBEsol and 0.988 for LDA, which brings the pure host to that functional's own volume. HSE06 took the coarser mesh, and its energies add r²SCAN's change from that to the finer one. TASK gave band edges alone. There is no spin–orbit coupling, and no vibration or temperature. Neighbours are listed out to 2.64 Å, or to 1.22 times the nearest one's distance if that is more.", "known_errors": "Boundaries of this sort haven't been checked against measurements. Cells half as long again moved 14 faults' energies by 1.2 mJ/m² (0.5%) on average, and at most by 9 (2.5%). A search with about three times the starts changed none of 19 boundaries drawn at random. The effect of strain or of carriers hasn't been checked against measurements.", "fault_energy_mJ_per_m2": {"r2SCAN": 155, "HSE06": 136, "PBEsol": 155, "LDA": 173}, "agreement": "The methods agree on the sign. They span 37, or 24% of their mean size.", "band_edges": {"about": "These are one-electron levels of the repeated cell, with no exciton. Each shift is from the perfect crystal's edge, aligned by the atoms' potentials midway between faults, and a narrowing over the gap means that the bands overlap. r²SCAN looked for the edges at the crystal's valleys and along lines of the plane's zone, and the other functionals took its best k-points, which are in the cell's first two reciprocal vectors. A share is a level's within 4 Å of a fault's middle, where 20% of the atoms lie. A level that the fault binds weakly or repels depends on the faults' spacing. A shift away from the gap comes from the repetition, and a lone fault has none. Against 12 measured falls of an exciton's energy at stacking faults, HSE06's narrowing had a median error of 23% (0.03 eV). It was within 15% for six of seven faults in 4H-SiC and 78% too large for the (4,1) fault, and 31 to 52% too small in GaN, ZnO and GaAs. Other boundaries' levels weren't checked. Cells half as long again moved five narrowings by 0.02 eV (14%) on average, and more than doubled 3C-SiC's, which is polar.", "HSE06": {"perfect_gap_eV": 0.462, "narrowing_eV": -0.02, "last_filled_level": {"shift_eV": 0.001, "share_near_a_fault": 0.23, "k_in_the_plane": [0.0, 0.0]}, "first_empty_level": {"shift_eV": 0.021, "share_near_a_fault": 0.19, "k_in_the_plane": [0.0, 0.0]}}, "r2SCAN": {"perfect_gap_eV": 0.101, "narrowing_eV": 0.096, "last_filled_level": {"shift_eV": 0.097, "share_near_a_fault": 0.23, "k_in_the_plane": [0.025, 0.0]}, "first_empty_level": {"shift_eV": 0.0, "share_near_a_fault": 0.23, "k_in_the_plane": [0.0, 0.0]}}, "TASK": {"perfect_gap_eV": 0.385, "narrowing_eV": -0.019, "last_filled_level": {"shift_eV": 0.005, "share_near_a_fault": 0.24, "k_in_the_plane": [0.0, 0.0]}, "first_empty_level": {"shift_eV": 0.023, "share_near_a_fault": 0.19, "k_in_the_plane": [0.0, 0.0]}}, "agreement_on_the_narrowing": "The methods disagree on the sign. They span 0.116, or 258% of their mean size."}, "at_the_fault_r2SCAN": {"energy_for_each_cell_of_the_plane_meV": 204.5, "area_of_that_cell_ang2": 21.12, "on_the_coarser_mesh_mJ_per_m2": 155, "expansion_along_the_normal_ang": 0.046, "nearest_inequivalent_atoms": [{"element": "In", "height_ang": -5.04, "neighbours_ang": "3 N at 2.175, 1 N at 2.194", "bader_charge_e": 1.54}, {"element": "N", "height_ang": -5.03, "neighbours_ang": "3 In at 2.175, 1 In at 2.194", "bader_charge_e": -1.54}, {"element": "In", "height_ang": -4.07, "neighbours_ang": "3 N at 2.177, 1 N at 2.188", "bader_charge_e": 1.54}, {"element": "N", "height_ang": -4.07, "neighbours_ang": "3 In at 2.177, 1 In at 2.188", "bader_charge_e": -1.54}, {"element": "In", "height_ang": -2.02, "neighbours_ang": "2 N at 2.156, 2 N at 2.181", "bader_charge_e": 1.56}, {"element": "N", "height_ang": -2.02, "neighbours_ang": "2 In at 2.161, 2 In at 2.181", "bader_charge_e": -1.54}, {"element": "N", "height_ang": -1.09, "neighbours_ang": "2 In at 2.156, 1 In at 2.168, 1 In at 2.219", "bader_charge_e": -1.56}, {"element": "In", "height_ang": -1.08, "neighbours_ang": "2 N at 2.161, 1 N at 2.168, 1 N at 2.219", "bader_charge_e": 1.54}]}, "perfect_crystal_r2SCAN": {"space_group": "P6_3mc (186)", "unstrained_cell_to_which_the_indices_refer": {"a_ang": 3.548, "b_ang": 3.548, "c_ang": 5.722, "alpha": 90.0, "beta": 90.0, "gamma": 120.0}, "bulk_modulus_at_fixed_shape_and_sites_GPa": 140, "unstrained_gap_eV": 0.08, "stress_xx_yy_zz_GPa_tension_positive": [4.1, 4.8, 0.0], "atoms": [{"element": "In", "neighbours_ang": "1 N at 2.171, 2 N at 2.179, 1 N at 2.192", "bader_charge_e": 1.54}, {"element": "N", "neighbours_ang": "1 In at 2.171, 2 In at 2.179, 1 In at 2.192", "bader_charge_e": -1.54}]}, "structure_r2SCAN": {"space_group": "Pbam (55)", "cell_ang": [[3.619, 0.0, 0.0], [0.0, 5.836, 0.0], [0.0, 0.0, 60.465]], "atoms_ang": ["In 0.001 0.005 0.974", "N 0.001 3.649 0.986", "In 1.810 2.923 1.959", "N 1.810 0.731 1.946", "In 1.810 0.005 3.992", "N 1.810 3.649 4.005", "In 0.001 2.923 4.977", "N 0.001 0.731 4.965", "In 0.001 0.005 7.011", "N 0.001 3.649 7.024", "In 1.810 2.922 7.995", "N 1.810 0.730 7.983", "In 1.810 0.007 10.031", "N 1.810 3.649 10.042", "In 0.001 2.918 11.006", "N 0.001 0.730 11.001", "In 0.001 0.005 13.056", "N 0.001 3.659 13.055", "In 1.810 2.941 13.994", "N 1.810 0.721 13.985", "N 1.810 2.911 16.162", "In 1.810 0.692 16.152", "N 0.001 -0.027 17.092", "In 0.001 3.627 17.090", "N 0.001 2.903 19.146", "In 0.001 0.714 19.141", "N 1.810 -0.017 20.104", "In 1.810 3.626 20.115", "N 1.810 2.902 22.163", "In 1.810 0.710 22.152", "N 0.001 -0.017 23.123", "In 0.001 3.627 23.135", "N 0.001 2.901 25.182", "In 0.001 0.709 25.169", "N 1.810 -0.017 26.141", "In 1.810 3.627 26.154", "N 1.810 2.901 28.200", "In 1.810 0.709 28.188", "N 0.001 -0.017 29.160", "In 0.001 3.627 29.173", "N 0.001 2.901 31.219", "In 0.001 0.709 31.206", "N 1.810 -0.017 32.179", "In 1.810 3.627 32.191", "N 1.810 2.901 34.238", "In 1.810 0.709 34.225", "N 0.001 -0.017 35.197", "In 0.001 3.627 35.210", "N 0.001 2.901 37.256", "In 0.001 0.709 37.244", "N 1.810 -0.016 38.216", "In 1.810 3.628 38.227", "N 1.810 2.901 40.275", "In 1.810 0.707 40.264", "N 0.001 -0.016 41.233", "In 0.001 3.632 41.238", "N 0.001 2.892 43.287", "In 0.001 0.709 43.289", "N 1.810 -0.007 44.217", "In 1.810 3.610 44.227", "In 1.810 0.022 46.385", "N 1.810 3.639 46.394", "In 0.001 2.923 47.323", "N 0.001 0.740 47.324", "In 0.001 0.000 49.373", "N 0.001 3.648 49.378", "In 1.810 2.925 50.348", "N 1.810 0.731 50.337", "In 1.810 0.004 52.384", "N 1.810 3.649 52.396", "In 0.001 2.923 53.368", "N 0.001 0.731 53.355", "In 0.001 0.005 55.402", "N 0.001 3.649 55.414", "In 1.810 2.923 56.387", "N 1.810 0.731 56.374", "In 1.810 0.005 58.420", "N 1.810 3.649 58.433", "In 0.001 2.923 59.405", "N 0.001 0.731 59.393"]}, "run_times": ["r²SCAN relaxation of the perfect crystal, in the DFT code (4 atoms): 14 s on 8 vCPUs (AMD EPYC).", "a search of a boundary's structures on the learned potential PET-MAD (80 atoms): 66 s on 16 vCPUs (AMD EPYC).", "r²SCAN relaxation of a fault, with single points of it and of the perfect crystal, in the DFT code, in which at least one calculation stopped for want of memory (80 atoms): 1,197 s on 16 vCPUs (AMD EPYC).", "r²SCAN relaxation of a fault under its strain or carriers, with single points of it and of the perfect crystal, in the DFT code, in which at least one calculation stopped for want of memory (80 atoms): 2,648 s on 16 vCPUs (Intel Xeon).", "HSE06 single points on r²SCAN's structures, in the DFT code (80 atoms): 1,708 s on 32 vCPUs (Intel Xeon).", "PBEsol search for the perfect crystal's volume, in the DFT code (4 atoms): 5 s on 8 vCPUs (AMD EPYC).", "PBEsol single points on r²SCAN's structures, in the DFT code (80 atoms): 87 s on 32 vCPUs (Intel Xeon).", "PBEsol single points on r²SCAN's structures, in the DFT code (80 atoms): 361 s on 16 vCPUs (Intel Xeon).", "LDA search for the perfect crystal's volume, in the DFT code (4 atoms): 6 s on 8 vCPUs (AMD EPYC).", "LDA single points on r²SCAN's structures, in the DFT code (80 atoms): 107 s on 32 vCPUs (Intel Xeon).", "LDA single points on r²SCAN's structures, in the DFT code (80 atoms): 711 s on 16 vCPUs (Intel Xeon).", "TASK single points on r²SCAN's structures, in the DFT code, 2 runs (80 atoms): 347 to 569 s each on 16 vCPUs (AMD EPYC, Intel Xeon)."]}